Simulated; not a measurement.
{"formula": "MoPt3Zn2", "space_group": "P4/mmm", "property": "orbital make-up of the electronic states", "method": {"name": "r²SCAN, with Löwdin's projections of the states", "program": "our DFT code", "known_error": "In our tests on 61 crystals, our DFT code and VASP agreed within 0.05 eV on a centre and 1 point on a share nine times in ten, but another choice of orbitals often changes a share by 10 to 60% of itself, and typically moves a centre by 0.1 eV, or by 0.3 for an early metal's d and 0.7 for a metal's p."}, "notes": ["Our DFT code projects the states on free atoms' orbitals, made orthogonal by Löwdin's method, and our own script averages over energy, so counts and shares are approximate.", "A shell's centre is the mean energy of the middle 80% of its filled states, over all its element's atoms, and its marks are the means around their 10% and 90% points. Its count includes its share of the bonds, so a formally empty shell has one too.", "In our tests against measurement (in arXiv:1505.05245 and arXiv:2007.11150), r²SCAN put the d states of Zn and Cd 1.6 to 3.2 eV too high.", "Energies are from the Fermi level, and states are counted down to −12 eV, or −17 for Mo 4d and Zn 3d. A shell may have gaps between its marks, so its centre is a mean and needn't be a level. Weight in a distant band can pull a mark far out, and the centre too.", "Densities of states are of both spins, and are converged to about 5%, except beside narrow peaks and in dips. Those at the Fermi level are averaged over about 0.1 eV, so beside a steep edge they take in its tail.", "The rest of the states lies in shells that aren't named, such as most elements' outer s, or in no orbital, as between the atoms. Most metals' empty p shells aren't projected on, so their neighbours' counts and shares take in part of that weight.", "These states are calculated without spin–orbit coupling, which would split Pt 5d."], "structure": {"cell": {"a": 2.784, "c": 11.233}, "sites": [["Mo", "1a", 0, 0, 0], ["Pt", "1d", 0.5, 0.5, 0.5], ["Pt", "2h", 0.5, 0.5, 0.1724], ["Zn", "2g", 0, 0, 0.3396]], "relaxed_in": "r²SCAN", "starting_structure": "a calculated one from the Alexandria database"}, "values": {"filled_shells": {"Mo 4d": {"electrons_per_atom": 5.2, "centre_eV": -3.03, "lower_mark_eV": -6.0, "upper_mark_eV": -0.6}, "Pt 5d": {"electrons_per_atom": 9.1, "centre_eV": -3.86, "lower_mark_eV": -6.3, "upper_mark_eV": -1.7}, "Zn 3d": {"electrons_per_atom": 10.0, "centre_eV": -7.53, "lower_mark_eV": -8.0, "upper_mark_eV": -6.4}}, "states_at_the_fermi_level_per_eV_per_atom": 0.45, "mean_states_per_eV_per_atom_in_ranges_from_the_fermi_level": {"−1.5 to 0 eV": 0.48, "−0.3 to 0 eV": 0.41, "0 to 0.3 eV": 0.46, "0 to 1.5 eV": 0.48}, "shares_at_the_fermi_level_percent": {"Mo 4d": 41, "Pt 5d": 33, "Zn 3d": 1, "the rest": 25}, "states_at_the_fermi_level_per_eV_per_atom_of_its_element": {"Mo 4d": 1.1, "Pt 5d": 0.3, "Zn 3d": 0.01}}, "ground_state": {"method": "r²SCAN", "program": "our DFT code", "energy_above_hull_meV_per_atom": 22, "magnetic_order": "none"}, "notes_on_the_results": {"notes": ["Within 1.5 eV of the Fermi level the density of states, per eV and atom and averaged over about 0.1 eV, is highest (0.80) at +1.45 eV. Within 1.5 eV of the Fermi level it is lowest (0.32) at +0.85 eV."]}, "run_times": {"this_property": ["Our DFT code, r²SCAN single point with density of states (6 atoms, 676 k-points, 3,174-point k-mesh for the density of states): 32 s on 4 vCPUs (AMD EPYC)."]}}